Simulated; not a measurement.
{"property": "migration barrier of a dopant or an impurity", "host": "Rh", "host_structure": "fcc", "guest": "Au", "defect": "Au on a site of Rh, paired with a vacancy of Rh", "definition": "The highest point of the lowest path that was found on which the guest can travel without end in at least one direction, counted from the defect's lowest form (a form is a relaxed local minimum). As for diffusion in equilibrium, the path needn't pass through that form, though a guest that starts there has to get out of it first. Only paths on which the vacancy stays within 3.9 Å of the guest's site count, so the path has any way that the vacancy needs round the guest as well as their exchange. It leaves out the energy to form the vacancy.", "method": "Plane-wave PAW DFT in our DFT code, on the host's r²SCAN lattice, with the supercell fixed and all atoms free. Forms were relaxed from many starts and joined by climbing-image elastic bands, in r²SCAN at 420 eV, in 108 sites with 2×2×2 k-points. In all it took 7 relaxations and 9 bands in r²SCAN. r²SCAN's barrier is from single points on the deciding structures, at 520 eV with 4×4×4 k-points. It has no spin polarisation. There is no zero-point, thermal, spin–orbit or added dispersion term.", "known_errors": "r²SCAN missed 10 measured activation energies of solutes in Cu and Al by 0.23 eV on average (at worst 0.56 too low). No other host was checked. The search can miss a lower form or path. A second one, with other random starts and twice the effort, moved 3 of 97 barriers by over 0.1 eV. VASP, on the same structures, came within 0.02 eV of 18 r²SCAN barriers of closed-shell defects in hosts with a gap, on average, and 0.11 at worst.", "migration_barrier_eV": {"r2SCAN": 1.91}, "r2SCAN_barrier_is_for_travel": "in all three dimensions", "highest_hop_in_which_the_guest_moves": {"top_over_the_lowest_form_eV": {"r2SCAN": 1.29}, "top_over_its_own_lower_end_in_r2SCAN_as_relaxed_eV": 1.2}, "diffusion_by_thermal_vacancies": {"about": "The activation energy is the formation energy, less the binding (positive if they attract), plus the migration barrier, all in r²SCAN.", "r2SCAN_vacancy_formation_eV": 1.81, "r2SCAN_binding_of_the_lowest_pair_eV": 0.24, "r2SCAN_activation_energy_eV": 3.47}, "directions": {"about": "These are r²SCAN's as relaxed, and those by extent count from form A. Directions and planes are in the conventional cell, and stand for their equivalents, which together may span more dimensions than one path does. All but the lowest had a lighter search, and so are upper bounds.", "r2SCAN_barriers_by_extent_of_travel_eV": {"in all three dimensions": 1.79}}, "path": {"about": "Structures and energies here are r²SCAN's as relaxed, before the final single points, and energies count from form A. A letter stands for all of a form's copies by symmetry, and a hop may be taken either way. Up to five of the lowest forms are listed, with those on the path. Other atoms than those named may lie well off their sites.", "forms": {"A": {"r2SCAN_energy_eV": 0.0, "is": "Au on a site of Rh, with a site of Rh empty 2.7 Å from its own. Nearest to the guest are 11 Rh at 2.68 to 2.83 Å."}, "B": {"r2SCAN_energy_eV": 0.23, "is": "Au on a site of Rh, with a site of Rh empty 3.8 Å from its own. Nearest to the guest are 12 Rh at 2.72 to 2.74 Å."}}, "hops": [{"hop": 1, "between": ["A", "B"], "largest_moves": "Rh by 2.6 Å", "r2SCAN_energies_along_it_eV": [0.0, 0.55, 1.39, 1.79, 1.4, 0.62, 0.23], "is_the_highest": true}, {"hop": 2, "between": ["A", "A"], "largest_moves": "Au by 2.5 Å", "r2SCAN_energies_along_it_eV": [0.0, 0.33, 1.01, 1.2, 0.97, 0.32, 0.0]}], "a_sequence_of_hops_that_repeats": [1, 1, 2], "at_the_highest_saddle": "Nearest to the guest are 12 Rh at 2.69 to 2.89 Å."}, "r2SCAN_as_relaxed_by_sites_in_the_supercell_eV": {"108": 1.79}, "structures": {"about": "The cells are the host's r²SCAN ones. The atoms are those within 4.5 Å of the guest, in Å from it, as r²SCAN relaxed them. The saddle needn't lie beside the lowest form.", "space_group": "Fm-3m (225)", "conventional_cell_ang": [[3.8, 0.0, 0.0], [0.0, 3.8, 0.0], [0.0, 0.0, 3.8]], "supercell_ang": [[0.0, 0.0, 11.4], [11.4, 0.0, 0.0], [0.0, 11.4, 0.0]], "lowest_form": ["Au 0.00 0.00 0.00", "Rh 1.86 -0.06 1.93", "Rh -0.06 1.86 1.93", "Rh 1.86 -0.07 -1.93", "Rh -0.07 1.86 -1.93", "Rh 1.85 -1.99 0.00", "Rh -1.99 1.85 0.00", "Rh -0.08 -2.00 1.91", "Rh -2.00 -0.08 1.91", "Rh -0.08 -2.00 -1.92", "Rh -2.00 -0.08 -1.92", "Rh -2.00 -2.00 0.00", "Rh 3.69 -0.05 0.00", "Rh -0.05 3.69 0.00", "Rh -0.08 -0.08 3.79", "Rh -0.08 -0.08 -3.79", "Rh -0.08 -3.87 0.00", "Rh -3.88 -0.08 0.00"], "highest_saddle": ["Au 0.00 0.00 0.00", "Rh -0.09 1.87 1.93", "Rh -0.09 1.87 -1.93", "Rh 1.89 -1.93 0.00", "Rh -2.02 1.85 0.00", "Rh 1.81 -0.10 2.05", "Rh 1.81 -0.10 -2.05", "Rh -0.09 -1.99 -1.92", "Rh -0.09 -1.99 1.92", "Rh -2.02 -0.08 1.91", "Rh -2.02 -0.08 -1.91", "Rh -2.02 -2.00 0.00", "Rh 2.74 0.94 0.00", "Rh -0.07 3.69 0.00", "Rh -0.11 -0.08 3.81", "Rh -0.11 -0.08 -3.81", "Rh -0.09 -3.86 0.00", "Rh -3.92 -0.07 0.00"]}, "warnings_in_any_run_including_those_set_aside": {"cutoff_below_recommended": "The cutoff of 420 eV is below the recommended 500 eV."}, "run_times": ["a stretch of the search, which is many r²SCAN relaxations and elastic bands, in our DFT code, 2 runs (107 atoms): 1,039 to 6,686 s each on 16 vCPUs (AMD EPYC).", "r²SCAN single point, at the higher cutoff and on the finer mesh, in our DFT code, 5 runs (107 atoms): 323 to 416 s each on 16 vCPUs (AMD EPYC).", "r²SCAN relaxation and single point of a cell without the pair, in our DFT code, 3 runs (107 to 108 atoms): 362 to 477 s each on 16 vCPUs (AMD EPYC)."]}